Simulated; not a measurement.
{"formula": "Cs2KGaH6", "space_group": "Fm-3m", "property": "effective masses", "method": {"name": "r²SCAN without spin–orbit coupling or phonons, as the bare bands' conductivity masses, averaged over each edge's carriers at 300 K", "program": "The DFT code and BoltzTraP2 26.3.1", "known_error": "We have no test on bands as narrow as its holes', whose masses depend strongly on the functional, and whose real carriers often hop as small polarons, while in our tests the electrons' masses of 12 semiconductors were 8% off HSE06's."}, "notes": ["The distance to the next band is the least at one k-point, among the states within 0.1 eV of the edge.", "The remaining notes are on the crystal's structure and ground state.", "The gap in r²SCAN is typically 20 to 30% too narrow, by our tests."], "values": {"electron_mass_mₑ": 0.37, "electron_density_of_states_mass_mₑ": 0.37, "effective_density_of_conduction_states_at_300_K_per_cm3": 5.6e+18, "conduction_bottom_at": "Γ", "distance_to_the_next_conduction_band_eV": 3.69, "hole_mass_mₑ": 6.4, "hole_density_of_states_mass_mₑ": 21, "effective_density_of_valence_states_at_300_K_per_cm3": 2.5e+21, "valence_top_at": "W", "distance_to_the_next_valence_band_eV": 0.0}, "structure": {"cell": {"a": 8.845}, "sites": [["Cs", "8c", 0.25, 0.25, 0.25], ["K", "4a", 0, 0, 0], ["Ga", "4b", 0.5, 0.5, 0.5], ["H", "24e", 0.2985, 0, 0]], "relaxed_in": "r²SCAN", "starting_structure": "a calculated one from the Alexandria database"}, "ground_state": {"method": "r²SCAN", "program": "dft", "energy_above_hull_meV_per_atom": 47, "magnetic_order": "none"}, "run_times": {"this_property": ["r²SCAN single point with band energies, 5 runs (10 atoms, 4×4×4 k-mesh): from 6 s (bands at 1 k-point) to 10 s (bands at 62 k-points) on 4 vCPUs (Intel Xeon), summing to 41 s.", "r²SCAN single point with band energies, 2 runs (10 atoms, 4×4×4 k-mesh, bands at 320 k-points): 10 to 22 s each on 16 vCPUs (Intel Xeon).", "BoltzTraP2, band interpolation and Boltzmann transport (10 atoms, 3 bands, 176 irreducible k-points): 12 s on 4 vCPUs (AMD EPYC).", "Together these used 12 vCPU-minutes."]}}